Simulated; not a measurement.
{"material": "amorphous In₉₁Mg₉ oxide", "nominal_atomic_percent": {"In": 37.07, "Mg": 3.67, "O": 59.27}, "how_its_cells_were_made": "The learned potential PET-MAD-S 1.6 cooled 6 melts of about 102 atoms (starting temperature 3000 to 3400 K) at 67 to 220 K/ps, with its pressure corrected to DFT's, to 45% of their starting temperature, and then to 300 K in a few ps. VASP, in r²SCAN+rVV10 without spin, then relaxed each glass's atoms and volume at 0 K. Springs kept the hot anions from pairing. So fast a quench leaves more disorder than a real glass has, and the composition may really crystallise or unmix.", "cell": "Number 2 of 6. One cell's values scatter about the glass's.", "atoms_in_the_cell": {"In": 38, "Mg": 4, "O": 61}, "structure": {"method": "A learned potential's quench, last relaxed in r²SCAN+rVV10 by our DFT code.", "cubic_cell_side_angstrom": 10.957, "positions_angstrom": {"In": [[4.5, 5.78, 9.84], [3.14, 3.71, 3.92], [6.2, 4.75, 2.35], [5.6, 2.75, 8.12], [5.83, 1.86, 3.7], [5.22, 9.93, 9.96], [3.92, 8.55, 7.34], [8.46, 2.36, 1.82], [10.17, 10.85, 0.5], [2.21, 9.17, 10.67], [0.98, 7.61, 7.51], [2.3, 4.63, 7.66], [10.44, 2.81, 9.55], [7.06, 7.48, 7.54], [7.56, 5.02, 10.08], [10.0, 5.23, 1.38], [2.47, 1.16, 9.01], [10.62, 10.63, 8.34], [7.79, 7.81, 1.41], [0.16, 8.27, 2.36], [5.29, 2.15, 0.42], [0.63, 10.13, 5.44], [1.36, 6.24, 10.23], [3.12, 1.09, 5.82], [0.17, 2.01, 3.65], [8.84, 4.89, 4.25], [8.75, 10.55, 3.97], [8.27, 2.27, 6.33], [5.73, 10.02, 2.05], [2.2, 3.57, 0.84], [9.61, 5.37, 7.32], [2.73, 0.44, 1.95], [3.66, 6.72, 2.1], [6.57, 7.6, 4.42], [6.38, 10.54, 6.49], [3.39, 9.21, 4.27], [1.21, 6.13, 4.37], [5.16, 5.01, 5.94]], "Mg": [[9.55, 8.1, 9.94], [9.42, 7.94, 5.77], [7.96, 0.77, 9.42], [0.27, 2.17, 6.61]], "O": [[7.06, 1.15, 7.65], [7.35, 3.41, 3.62], [5.38, 7.17, 6.19], [7.27, 0.81, 4.93], [0.6, 8.37, 9.51], [9.76, 3.72, 5.9], [7.63, 8.96, 5.85], [2.22, 8.57, 6.01], [2.32, 5.02, 2.5], [2.07, 7.76, 3.27], [4.85, 8.22, 3.18], [2.96, 6.92, 8.28], [6.05, 0.84, 10.0], [4.46, 0.2, 3.24], [9.01, 7.23, 8.16], [1.25, 2.89, 8.25], [8.92, 4.1, 8.83], [5.83, 3.68, 10.02], [0.66, 0.62, 9.97], [1.6, 2.56, 5.14], [2.78, 4.67, 10.11], [4.35, 4.51, 7.79], [10.52, 9.16, 6.93], [9.97, 3.57, 2.85], [2.06, 10.86, 4.13], [9.08, 10.08, 9.63], [6.31, 6.38, 9.12], [10.9, 6.59, 5.97], [6.69, 1.13, 1.85], [3.08, 7.31, 0.11], [0.26, 4.02, 0.12], [5.86, 9.18, 8.11], [3.27, 9.94, 9.02], [10.31, 6.21, 3.32], [5.23, 5.92, 0.94], [9.56, 8.92, 1.09], [4.86, 5.34, 3.91], [10.15, 0.88, 5.19], [6.73, 3.74, 6.63], [3.93, 10.1, 0.77], [1.14, 10.03, 1.34], [0.56, 5.64, 8.38], [10.24, 9.04, 4.17], [8.75, 6.54, 0.04], [6.44, 8.98, 0.39], [9.75, 0.74, 2.46], [9.72, 1.56, 7.9], [0.43, 6.74, 0.97], [3.18, 1.8, 0.03], [4.71, 3.13, 2.19], [1.39, 0.42, 7.06], [8.12, 6.29, 5.69], [3.99, 1.53, 7.71], [4.45, 2.59, 5.09], [7.49, 6.38, 2.96], [7.94, 4.23, 1.05], [1.86, 2.25, 2.43], [9.09, 1.69, 10.83], [7.39, 9.21, 3.09], [4.41, 10.2, 5.9], [2.59, 5.12, 5.57]]}}, "density": {"method": "The volume that VASP's r²SCAN+rVV10 gave after the learned potential's quench.", "known_error": "It was 4% from the measured density (root mean square) in 45 oxide glasses and dense films.", "g_per_cm3": 6.86}, "thermal_conductivity": {"method": "Calculated by the harmonic theory of Allen and Feldman, in r²SCAN+rVV10 without spin, by our plane-wave PAW DFT code. That relaxed the cell's atoms again at its volume, to 0.003 eV/Å, and found its force constants by perturbation theory, at 500 eV and Γ. They were interpolated to 4×4×4 wavevectors, with the long-ranged forces of the Born charges. A mode's diffusivity sums its couplings to the others by the heat flux, and we gave that sum's delta function a Gaussian's standard deviation of 1 meV, which is four spacings of the lower half of the modes. The modes have Bose–Einstein statistics, and the structure is frozen at every temperature. Anharmonicity, the long free paths of sound waves, any electrons' heat and a film's interfaces are left out.", "known_error": "It usually reads low, and it failed its check on films. For about 55 bulk oxide glasses at room temperature, it gave a median 0.8 of the measured value, and 0.65 to 1.1 for eight in ten. About a quarter of those were measured as diffusivities, which we multiplied by our own heat capacities. For 19 oxide and nitride films the median was 0.8 too, but that range was 0.5 to 1.6, and it predicted the changes between one laboratory's films no better than assuming none. In–Zn and In–Ga–Zn oxides read 0.45 to 0.75, and no oxide of Hf or Zr could be checked. Other temperatures are nearly unchecked, and the cold values can be much lower still, as Si₃N₄'s was at 100 K.", "at_300_k_w_per_m_k": 0.843, "along_x_y_and_z_at_300_k_w_per_m_k": [0.815, 0.808, 0.908], "by_temperature_w_per_m_k": {"100 K": 0.467, "150 K": 0.619, "200 K": 0.724, "250 K": 0.795, "300 K": 0.843, "400 K": 0.901, "500 K": 0.931, "600 K": 0.949}}, "dielectric_response": {"method": "Perturbation theory in r²SCAN+rVV10 by our DFT code, on a shifted 2×2×2 mesh, with the ions' part from the harmonic modes at Γ. One soft mode can dominate that part in a cell.", "known_error": "These weren't themselves checked against measurements. In 356 oxide cells both constants were a median 2% above those of a method in VASP, whose static constant erred by about 25% against measured oxides. That one was 1.6 to 1.8 times too high for five of nine films with much La or Zr, and only 0.4 to 0.6 of the four highest measured constants, those of Nb₂O₅, SrTa₂O₆, LaLuO₃ and a bismuth borate.", "electronic_dielectric_constant": 4.48, "static_dielectric_constant": 18.0, "mean_born_charges_e": {"In": 3.27, "Mg": 2.12, "O": -2.18}}, "notes_on_the_results": {"remarks": ["3 of the 6 melts showed Bragg peaks at first, and ended amorphous only when cooled again, faster."]}, "run_times": ["r²SCAN+rVV10 relaxation, perturbation theory with a field and Allen–Feldman sums in our DFT code (103 atoms): 680 s on 16 vCPUs (AMD EPYC)."]}